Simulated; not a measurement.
{"property": "adsorption energy", "adsorbate": "O3", "adsorbate_name": "ozone", "adsorbate_formula": "O3", "surface": "bare tetragonal SrTiO₃(001), SrO-ended", "series": ["Adsorption of oxidants on bare tetragonal SrTiO₃(001), SrO-ended, changing the oxidant", "Adsorption of O3 on bare TiO₂ and SrTiO₃, changing the form and face"], "definition": "The energy of the slab with one adsorbate, less those of the relaxed clean slab and the free adsorbate, so that a negative one means binding. It has no zero-point, thermal or spin–orbit term.", "method": "Plane-wave PAW DFT, with a dipole correction and Gaussian smearing of 0.01 eV, extrapolated to none. r²SCAN+rVV10 relaxed the slabs at a cutoff of 570 eV with a shifted 2×2 mesh. rev-vdW-DF2, RPBE-D3, HSE06-D3 and ωB97M-V are self-consistent single points on those structures, at 510 eV (570 for ωB97M-V). D3 is the dftd3 library's, with zero damping for RPBE and Becke–Johnson damping for HSE06. The free adsorbate is in a box, at Γ. The DFT code's cutoffs are the middle of a smooth edge, and its single points have its search for lower electronic states. Its runs with the adsorbate are spin-polarised, with a free moment.", "slab": "The slab was cut from the bulk crystal, with 5 planes, of which the lowest 2 are held. Its back is bare and relaxed. Its cell has 24 Sr, 56 O and 16 Ti, and one adsorbate on one side, which is 0.83 per nm².", "search": "The learned potential PET-MAD with D3 proposed poses from 80 starts and 24 further moves, and a second search proposed other sites for a product. DFT took a few steps in 12 trials, and went on to relax 8. The search was for the whole molecule, and didn't look for its reactions, whose products may lie much lower. Starts were put in contact, so a barrier may lie between the gas and a structure here.", "known_errors": "Against 25 measured energies of small molecules on bare MgO, TiO₂ and ZnO, r²SCAN+rVV10 passed our check. It missed them by 0.12 eV on average (20% of their mean), always binding too strongly, and changes between like cases by 0.08 eV (23%). The other methods' errors in the energies were 9% in rev-vdW-DF2, 17% in RPBE-D3, 24% in HSE06-D3 and 19% in ωB97M-V. In 76 adsorptions of molecules on silicon and, less often, its oxide and nitride, mostly weak ones, the mean differences from our values corrected to CCSD(T) were 8% (0.05 eV) for r²SCAN+rVV10, 10% for rev-vdW-DF2, 12% for ωB97M-V, 15% for RPBE-D3 and 17% for HSE06-D3. In 70 random cases, two searches that were at least as thorough as this one differed by over 0.05 eV in five (by up to 1.2 eV, or about 50%), and in a sixth only one of them found a minimum with the molecule whole. So a lower structure is missed in a few per cent or more. In 25 cases, 1.3 to 2 times the area moved the energy by 0.02 eV on average (1%), and 0.19 at most. In 27 cases on nine crystalline faces, a slab half as thick again moved it by 0.01 eV on average (1%) and 0.08 at most, but on rutile TiO₂(110) the thickness moved it by up to 0.3 eV (12%).", "notes": ["This slab is the plain cut of the crystal's low-temperature form, and leaves out any reconstruction of the real face."], "adsorption_energy_eV": {"r²SCAN+rVV10": -1.57, "rev-vdW-DF2": -1.3, "RPBE-D3": -1.2, "HSE06-D3": -1.37, "ωB97M-V": -1.34}, "agreement": "The 5 functionals agree on the sign. They span 0.37 eV, or 24% of r²SCAN+rVV10's value.", "lower_product_from_another_start": {"about": "So in r²SCAN+rVV10 the whole adsorbate is at best metastable. The barrier to this wasn't calculated and may be high, and other products may lie lower.", "binding": "It is split into O (bonded to the surface's O and Sr) and O2 (bonded to the surface's Sr). Within the adsorbate 1 O–O bond opened.", "energy_from_the_same_zero_eV": {"r²SCAN+rVV10": -2.04, "rev-vdW-DF2": -1.89, "RPBE-D3": -1.63, "HSE06-D3": -1.76, "ωB97M-V": -1.74}}, "log10_of_the_desorption_rate_per_s": {"about": "Only an estimate, which takes the binding energy for the barrier. Its prefactor of 1e16 per second is assumed, and could be off by two or three powers of ten. Each 0.1 eV of error in the energy is about another, and r²SCAN+rVV10 mostly binds too strongly, so the true rate is probably higher, and may lie outside the range. A reaction may come first.", "150 °C": {"r²SCAN+rVV10": -3, "range_over_the_functionals": [-3, 2]}, "300 °C": {"r²SCAN+rVV10": 2, "range_over_the_functionals": [2, 5]}}, "in_r²SCAN+rVV10": {"geometry": {"about": "A bond here is a distance within 0.4 Å of the sum of two covalent radii, or 0.3 Å with H.", "binding": "2 of its O are each bonded to 2 Sr of the surface.", "bonds_to_the_surface": {"adsorbate O (which had bonds to 1 O) to surface Sr (which had bonds to 8 O)": {"ang": [2.67, 2.69, 2.7, 2.85], "bond_index_ICOBI": [0.07, 0.09, 0.09, 0.06]}}, "height_of_its_lowest_O_over_the_outermost_O_and_Sr_ang": 1.76, "its_most_changed_bonds_free_and_adsorbed_ang": {"O–O": [[1.257, 1.343], [1.257, 1.338]]}, "largest_move_in_the_slab_but_for_H_ang": {"O": 0.47}, "shortest_distance_to_its_periodic_images_ang": 8.82}, "parts_of_the_energy_eV": {"straining_the_slab": 1.1, "straining_the_adsorbate": 0.36, "joining_the_two_in_those_shapes": -3.03}, "rVV10's_term_within_the_whole_eV": -0.14, "bader_charges_e": {"net_on_the_adsorbate's_atoms": -0.83, "at_its_closest_bonds_before_and_after": {"adsorbate O (which had bonds to 1 O)": [-0.12, -0.47], "surface Sr (which had bonds to 8 O)": [1.61, 1.64]}}, "dipole_of_the_free_adsorbate_debye": 0.65, "shift_of_the_vacuum_level_on_adsorption_eV": 0.78, "moments_muB": {"free_adsorbate": 0.0, "clean_slab": 0.0, "slab_with_the_adsorbate": 0.0, "of_which_on_the_adsorbate_by_hirshfeld": 0.86, "largest_on_an_atom_of_the_slab": {"O": -0.61}}, "vibrations": {"about": "Harmonic and unscaled. The slab is fixed but for atoms bonded to the adsorbate (unless 6.5 or more times as heavy as their partner), so some modes are partly the slab's. The zero-point change is with all of it fixed. The adsorbed list has only modes with over 12% of their kinetic energy on the adsorbate. Modes against the surface are rough, and those under 100 cm⁻¹ aren't listed.", "free_per_cm": [1244, 1152, 749], "adsorbed_per_cm": [1054, 863, 657, 232, 190, 170, 144, 137, 132, 130, 128, 121, 110], "change_of_zero_point_energy_on_adsorption_eV": 0.02}, "other_relaxed_structures": [{"binding": "2 of its O are each bonded to 1 Sr of the surface; 1 of its O is bonded to 2 Sr of the surface.", "closest_bonds": ["adsorbate O (which had bonds to 1 O) to surface Sr (which had bonds to 8 O), 2.62 Å", "adsorbate O (which had bonds to 1 O) to surface Sr (which had bonds to 8 O), 2.62 Å"], "energy_from_the_same_zero_eV": -1.15}], "structure": {"about": "In Å, from the slab's nearest atom, with z along the outward normal.", "cell_ang": [[11.005, 0.0, 0.0], [0.0, 11.005, 0.0], [0.0, 0.0, 25.0]], "adsorbate": ["O 1.26 1.44 1.75", "O 0.18 1.17 2.49", "O -0.93 1.73 1.99"], "nearest_atoms_of_the_slab": ["O 0.00 0.00 0.00", "Sr 2.95 0.39 -0.04", "Sr 0.18 3.22 0.03", "Sr -2.51 0.45 0.00", "O -2.62 3.24 0.03", "O 3.09 3.28 0.04", "O 1.47 1.85 -1.69", "O -1.25 1.68 -1.83", "Ti 0.24 0.42 -1.97", "Ti 2.98 3.16 -1.82"]}}, "orbital_levels_from_the_vacuum_eV": {"about": "A thin slab's edges differ from a thick crystal's, and may be those of either face. An empty level within 1.2 eV of the vacuum is left out.", "r²SCAN+rVV10": {"clean_slab_over_the_whole_zone": {"highest_filled": -4.12, "lowest_empty": -1.72}, "free_adsorbate": {"highest_filled": -8.2, "lowest_empty": -6.0}, "clean_slab_on_the_mesh": {"highest_filled": -4.13, "lowest_empty": -1.39}, "with_the_adsorbate_on_the_mesh": {"highest_filled": -4.88, "lowest_empty": -3.89, "shares_of_those_on_the_adsorbate": [0.0, 0.11]}}, "HSE06": {"clean_slab_over_the_whole_zone": {"highest_filled": -4.76, "lowest_empty": -1.23}, "free_adsorbate": {"highest_filled": -9.38, "lowest_empty": -5.45}, "with_the_adsorbate_on_the_mesh": {"highest_filled": -5.56, "lowest_empty": -3.4, "shares_of_those_on_the_adsorbate": [0.0, 0.07]}}}, "runs_below": "They are those on the slab with its adsorbate, and any that ran out of memory. The references' had like inputs, and are left out with their warnings. The first steps were stopped after six on purpose, which the DFT code can call a failure.", "run_times": ["search for poses with the learned potential PET-MAD-S 1.6.0 and D3 (99 atoms): 651 s on 16 vCPUs (Intel Xeon).", "r²SCAN+rVV10 first steps from several poses in the DFT code, 4 runs (99 atoms): 300 to 1,892 s each on 8 vCPUs (AMD EPYC, Intel Xeon).", "r²SCAN+rVV10 relaxation, 10 runs (99 atoms): 282 to 1,908 s each on 8 vCPUs (AMD EPYC, Intel Xeon).", "relaxations with a learned potential, and not DFT (99 atoms): 23 s on one shared H100.", "r²SCAN+rVV10 forces at displaced structures, for vibrations, in the DFT code (99 atoms): 1,303 s on 8 vCPUs (AMD EPYC).", "r²SCAN+rVV10 single point, 5 runs (99 atoms): 178 to 864 s each on 16 vCPUs (AMD EPYC).", "rev-vdW-DF2 and RPBE single points (99 atoms): 747 s on 16 vCPUs (Intel Xeon).", "HSE06 single point, 2 runs (99 atoms): 1,134 to 3,460 s each on 16 vCPUs (Intel Xeon).", "run in the DFT code that needed more memory: 6,235 s on 16 vCPUs (Intel Xeon).", "ωB97M-V single point (99 atoms): 5,097 s on 32 vCPUs (Intel Xeon).", "rev-vdW-DF2 and RPBE single points (99 atoms): 193 s on 8 vCPUs (Intel Xeon).", "run in the DFT code that needed more memory, 3 runs: 837 to 2,211 s each on 8 vCPUs (Intel Xeon).", "ωB97M-V single point (99 atoms): 4,260 s on 16 vCPUs (Intel Xeon).", "r²SCAN+rVV10 forces at displaced structures, for vibrations, in the DFT code (99 atoms): 3,272 s on 16 vCPUs (Intel Xeon)."]}